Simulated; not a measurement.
{"material": "amorphous SiO₂/largely crystalline HfO₂ with an oxide layer of 50% B and 50% V", "family": "dipole layers between amorphous silica and largely crystalline hafnia", "design": {"dopant": "B", "codopant": "V", "share": 50}, "added_cations_1e14_per_cm2": {"B": 3.63, "V": 3.63}, "method": "Learned potentials made this structure. NEP89 quenched the two films, and PET-MAD relaxed them, and then, with every mass set to 25 u, melted the middle of the stack at 5000 K, held it at 3200 K for 4.5 ps, cooled it to 1400 K in 9 ps and then to 100 K, and relaxed it. r²SCAN at 500 eV (PAW, Γ point, dipole correction) then relaxed it for up to 12 steps, towards 0.12 eV/Å. Atoms tagged 0 stayed where the potentials put them, and those tagged 2 moved as one body. The undoped stacks' and crystalline oxides' values were calculated beforehand in the DFT code, with the same PAW files. A threshold shift is the vacuum step of a blank, which is the same stack with a layer of HfO₂, less this stack's.", "check_against_measurements": "This method missed its check: for six elements, differences between mean shifts were 0.32 V off, where 0.25 was allowed and predicting no change gives 0.44. That supports a large change's direction, and not its size. The other quantities are unchecked. No measured shift was compared for B. No measured shift was compared for V.", "limits": "There is no silicon channel, gate metal or fixed charge, and the layer was put at the interface by hand. The potentials have no explicit long-range electrostatics. PET-MAD's energies favour large dipoles more than r²SCAN's do, so it probably exaggerates differences between layers. The slab's free faces can set its gap. The melt's height is fixed by an assumed volume for each oxide, which the added thickness mostly repeats.", "note": "This is one small glass. Its step scatters from glass to glass by 0.6 to 1.2 V, depending on the layer, so only the mean of many is a prediction. A state's shares are as the DFT code divides it among the atoms, and another division would give other shares.", "zero_of_the_shifts": "The blank only adds HfO₂ to HfO₂, which should shift nothing, yet its vacuum step lies 0.26 ± 0.05 V from that of the stack with no layer, for an unknown cause. So the zero of these shifts is unsure by about that much, and those from the blank were mostly more negative than the measured ones. This layer's mean shift is negative from the blank and positive from the stack with no layer, so the calculation doesn't show which way it moves a threshold.", "threshold_shift_of_all_cells_V": {"mean": -0.164, "standard_error": 0.074, "cells": 119, "mean_from_the_stack_with_no_layer": 0.111}, "r2SCAN": {"vacuum_step_hafnia_less_silica_eV": -1.719, "slab_gap_eV": 2.028, "highest_filled_state_shares": {"Si": 0.01, "O": 0.95, "Hf": 0.04, "V": 0.0, "B": 0.0}, "lowest_empty_state_shares": {"Si": 0.0, "O": 0.25, "Hf": 0.04, "V": 0.71, "B": 0.0}, "threshold_shift_V": -0.683, "largest_force_left_eV_per_angstrom": 0.109, "dopants": {"B": {"effective_coordination_number": 2.97, "oxygen_bond_angstrom": 1.375, "share_of_its_oxygens_on_Si": 0.25, "share_of_its_oxygens_on_Hf": 0.67}, "V": {"effective_coordination_number": 3.89, "oxygen_bond_angstrom": 1.717, "share_of_its_oxygens_on_Si": 0.21, "share_of_its_oxygens_on_Hf": 0.43}}, "Si_O_Si_bridges": 43, "oxygens_on_one_Si": 10, "O_O_bonds": 0}, "structure_from_the_learned_potentials": {"cell_angstrom": [10.5, 10.5, 29.0], "elements": "Si O O O O O Si Si Si O O Si O O O O Si O Si O O Si Si O O O Si O O Si O O Si Si O Si O Si O O Si Si Si O O O O O Si O O O O O O O O O Si O O O Si O Si O Si O O O Si O Hf Hf Hf O O O O O O O O O O O O Hf Hf Hf O O Hf Hf Hf O Hf Hf O Hf Hf O O O O O Hf O O O Hf Hf O Hf O O O Hf O Hf O O O O O O O O Hf O O O O O O Hf Hf Hf O Hf O O O O O O O V O O B B O B O O O O O O V V O O V O B O", "tags": "111000101110100101011000000101000111100011001001010100101011011010010101222211222112211111121122212121211122111121112212211112222212212122211122111111111111111111111111", "positions_angstrom": [[10.006, 7.48, 11.495], [8.752, 5.252, 9.77], [6.114, 8.853, 9.782], [1.648, 9.165, 5.479], [3.771, 7.743, 5.101], [7.476, 1.032, 5.742], [2.374, 3.054, 14.615], [8.667, 5.42, 8.155], [7.419, 4.881, 10.656], [1.05, 2.577, 13.761], [6.954, 3.443, 10.071], [5.131, 8.196, 5.888], [9.011, 2.765, 13.197], [7.151, 5.95, 8.035], [3.136, 3.356, 7.044], [6.308, 6.077, 10.477], [9.757, 3.975, 6.132], [8.587, 7.041, 12.184], [4.71, 3.02, 7.016], [4.572, 3.383, 11.112], [1.606, 4.386, 9.2], [0.182, 9.459, 6.095], [2.316, 7.725, 5.797], [6.136, 0.165, 7.764], [9.752, 8.157, 5.757], [8.655, 4.036, 7.321], [6.038, 0.501, 6.204], [10.23, 10.493, 16.212], [9.465, 2.635, 5.327], [1.123, 4.862, 10.688], [4.958, 1.707, 6.078], [1.26, 6.576, 5.378], [10.224, 6.617, 5.942], [5.577, 7.541, 10.556], [3.487, 3.442, 13.491], [5.569, 2.623, 10.077], [3.328, 8.421, 12.809], [5.891, 5.716, 7.046], [1.317, 1.88, 8.346], [0.708, 3.971, 6.85], [6.442, 10.368, 9.315], [3.786, 4.302, 12.186], [0.189, 0.71, 8.504], [9.818, 6.382, 7.514], [8.015, 10.469, 9.468], [0.458, 9.828, 7.67], [9.933, 0.17, 5.379], [5.73, 1.003, 10.297], [9.016, 1.282, 6.095], [0.237, 3.735, 11.441], [6.062, 6.858, 5.872], [10.365, 0.565, 10.077], [9.345, 1.273, 7.716], [4.539, 5.926, 7.938], [4.045, 7.452, 9.864], [2.402, 7.455, 7.407], [9.584, 8.699, 10.544], [9.585, 5.311, 5.204], [10.436, 3.514, 13.035], [2.498, 4.987, 11.514], [4.741, 8.423, 7.458], [5.982, 7.925, 12.132], [9.059, 10.255, 10.674], [5.104, 2.772, 8.56], [7.33, 7.596, 13.033], [5.697, 9.625, 5.381], [1.774, 3.389, 7.915], [0.395, 6.328, 10.77], [5.662, 4.224, 6.446], [4.48, 5.696, 12.773], [3.788, 7.325, 8.214], [7.635, 8.957, 13.876], [4.517, 4.451, 23.459], [8.017, 9.703, 23.478], [6.267, 1.786, 22.363], [8.017, 0.671, 22.085], [2.76, 7.049, 20.094], [10.021, 5.088, 16.861], [6.268, 8.409, 23.847], [4.518, 3.198, 21.875], [8.02, 8.453, 21.892], [7.329, 0.499, 15.451], [9.708, 1.958, 20.144], [6.265, 5.598, 23.892], [6.264, 0.352, 23.899], [1.448, 5.15, 19.268], [6.28, 2.108, 20.319], [9.939, 6.116, 18.544], [4.603, 8.539, 19.65], [8.626, 9.126, 15.748], [10.033, 7.21, 20.287], [4.517, 0.67, 22.077], [2.948, 0.872, 18.141], [0.858, 3.208, 19.734], [4.516, 9.705, 23.474], [1.016, 0.672, 22.078], [1.017, 4.452, 23.465], [7.962, 3.146, 19.768], [4.519, 8.45, 21.891], [6.418, 0.581, 17.45], [8.015, 4.45, 23.463], [6.729, 2.475, 13.026], [2.767, 0.355, 23.895], [6.409, 4.508, 19.302], [4.589, 0.316, 16.439], [3.784, 5.007, 19.386], [2.768, 7.041, 22.372], [9.763, 3.159, 23.838], [9.572, 4.37, 19.568], [1.703, 10.453, 12.05], [4.661, 3.241, 19.752], [1.016, 8.487, 19.69], [9.77, 8.411, 23.848], [6.839, 0.558, 13.535], [9.826, 7.61, 15.48], [10.399, 10.022, 19.397], [8.017, 5.926, 22.079], [9.766, 1.789, 22.367], [0.458, 8.091, 12.673], [9.768, 7.042, 22.373], [2.769, 5.599, 23.892], [5.649, 9.972, 18.9], [4.571, 7.346, 15.12], [1.951, 10.184, 16.926], [2.781, 2.245, 20.077], [2.768, 3.159, 23.83], [1.012, 3.199, 21.881], [9.768, 0.354, 23.899], [2.767, 1.788, 22.361], [8.016, 3.199, 21.878], [4.67, 2.041, 18.182], [9.767, 5.599, 23.893], [1.018, 5.924, 22.079], [7.907, 1.953, 18.124], [1.017, 8.449, 21.891], [9.686, 0.755, 18.158], [1.017, 9.706, 23.474], [6.268, 7.041, 22.371], [6.266, 3.157, 23.832], [0.462, 5.824, 15.352], [6.076, 7.099, 20.261], [6.952, 8.074, 16.338], [4.518, 5.924, 22.074], [2.767, 8.411, 23.845], [3.112, 1.777, 15.379], [2.216, 6.592, 14.312], [0.771, 7.5, 18.015], [3.67, 6.972, 13.689], [2.905, 9.729, 19.391], [1.049, 1.92, 18.17], [4.209, 0.89, 15.229], [1.059, 10.167, 15.941], [1.42, 9.821, 14.669], [2.67, 5.737, 19.54], [7.727, 4.513, 12.199], [5.021, 7.286, 18.11], [6.964, 6.444, 14.166], [7.905, 6.648, 18.43], [4.89, 0.611, 14.083], [8.317, 0.169, 12.038], [6.321, 6.243, 18.735], [1.719, 9.248, 13.047], [10.322, 4.967, 13.744], [6.205, 5.499, 16.736], [6.16, 6.773, 15.683], [8.177, 9.953, 17.622], [7.798, 3.261, 12.795], [1.913, 4.26, 15.56]]}, "structure_after_r2SCAN": {"cell_angstrom": [10.5, 10.5, 29.0], "elements": "Si O O O O O Si Si Si O O Si O O O O Si O Si O O Si Si O O O Si O O Si O O Si Si O Si O Si O O Si Si Si O O O O O Si O O O O O O O O O Si O O O Si O Si O Si O O O Si O Hf Hf Hf O O O O O O O O O O O O Hf Hf Hf O O Hf Hf Hf O Hf Hf O Hf Hf O O O O O Hf O O O Hf Hf O Hf O O O Hf O Hf O O O O O O O O Hf O O O O O O Hf Hf Hf O Hf O O O O O O O V O O B B O B O O O O O O V V O O V O B O", "tags": "111000101110100101011000000101000111100011001001010100101011011010010101222211222112211111121122212121211122111121112212211112222212212122211122111111111111111111111111", "positions_angstrom": [[10.192, 7.364, 11.462], [8.811, 5.246, 9.76], [6.148, 8.777, 9.766], [1.648, 9.165, 5.479], [3.771, 7.743, 5.101], [7.476, 1.032, 5.742], [2.646, 2.846, 14.603], [8.667, 5.42, 8.155], [7.509, 4.791, 10.641], [1.291, 2.407, 13.767], [7.082, 3.373, 9.985], [5.131, 8.196, 5.888], [9.234, 2.686, 13.223], [7.151, 5.95, 8.035], [3.136, 3.356, 7.044], [6.358, 5.966, 10.492], [9.757, 3.975, 6.132], [8.781, 6.902, 12.14], [4.71, 3.02, 7.016], [4.759, 3.278, 11.109], [1.734, 4.364, 9.205], [0.182, 9.459, 6.095], [2.316, 7.725, 5.797], [6.136, 0.165, 7.764], [9.752, 8.157, 5.757], [8.655, 4.036, 7.321], [6.038, 0.501, 6.204], [10.653, 10.274, 15.988], [9.465, 2.635, 5.327], [1.301, 4.74, 10.719], [4.958, 1.707, 6.078], [1.26, 6.576, 5.378], [10.224, 6.617, 5.942], [5.647, 7.453, 10.54], [3.738, 3.224, 13.466], [5.701, 2.551, 10.016], [3.622, 8.23, 12.696], [5.891, 5.716, 7.046], [1.317, 1.88, 8.346], [0.708, 3.971, 6.85], [6.529, 10.269, 9.269], [3.977, 4.154, 12.199], [0.189, 0.71, 8.504], [9.818, 6.382, 7.514], [8.118, 10.216, 9.351], [0.458, 9.828, 7.67], [9.933, 0.17, 5.379], [5.91, 0.944, 10.255], [9.016, 1.282, 6.095], [0.443, 3.562, 11.426], [6.062, 6.858, 5.872], [10.399, 0.517, 10.071], [9.345, 1.273, 7.716], [4.539, 5.926, 7.938], [4.093, 7.401, 9.873], [2.402, 7.455, 7.407], [9.763, 8.566, 10.49], [9.585, 5.311, 5.204], [10.689, 3.365, 13.033], [2.671, 4.844, 11.565], [4.741, 8.423, 7.458], [6.166, 7.824, 12.105], [9.155, 10.086, 10.577], [5.104, 2.772, 8.56], [7.515, 7.452, 12.977], [5.697, 9.625, 5.381], [1.774, 3.389, 7.915], [0.56, 6.188, 10.774], [5.662, 4.224, 6.446], [4.707, 5.518, 12.806], [3.788, 7.325, 8.214], [7.908, 8.792, 13.808], [5.134, 4.02, 23.252], [8.634, 9.272, 23.27], [6.883, 1.356, 22.155], [8.634, 0.24, 21.878], [3.354, 6.616, 19.87], [10.293, 4.778, 16.694], [6.885, 7.978, 23.639], [5.134, 2.767, 21.667], [8.637, 8.022, 21.684], [7.611, 0.314, 15.356], [10.301, 1.524, 19.933], [6.881, 5.167, 23.684], [6.88, -0.079, 23.691], [2.057, 4.706, 19.066], [6.883, 1.685, 20.103], [10.508, 5.661, 18.432], [5.166, 8.129, 19.428], [9.023, 8.914, 15.59], [10.621, 6.822, 20.09], [5.134, 0.24, 21.87], [3.478, 0.436, 17.894], [1.473, 2.774, 19.552], [5.133, 9.274, 23.267], [1.633, 0.241, 21.87], [1.633, 4.021, 23.257], [8.556, 2.762, 19.581], [5.136, 8.019, 21.683], [6.881, 0.357, 17.309], [8.632, 4.02, 23.255], [6.964, 2.317, 13.03], [3.383, -0.076, 23.688], [7.005, 4.099, 19.13], [4.903, 0.011, 16.294], [4.404, 4.604, 19.135], [3.385, 6.61, 22.164], [10.38, 2.728, 23.63], [10.202, 3.94, 19.455], [2.059, 10.229, 11.753], [5.251, 2.838, 19.564], [1.606, 8.061, 19.43], [10.386, 7.98, 23.64], [7.049, 0.389, 13.455], [10.219, 7.424, 15.388], [10.944, 9.557, 19.139], [8.634, 5.495, 21.872], [10.383, 1.358, 22.159], [0.689, 8.0, 12.596], [10.385, 6.611, 22.165], [3.385, 5.168, 23.685], [6.121, 9.602, 18.658], [4.884, 7.215, 15.128], [2.328, 9.784, 16.751], [3.392, 1.82, 19.877], [3.385, 2.728, 23.622], [1.629, 2.768, 21.673], [10.384, -0.077, 23.692], [3.384, 1.357, 22.153], [8.633, 2.768, 21.67], [5.264, 1.693, 17.971], [10.383, 5.168, 23.685], [1.635, 5.493, 21.871], [8.481, 1.646, 17.921], [1.634, 8.018, 21.683], [10.222, 0.384, 17.997], [1.633, 9.275, 23.266], [6.884, 6.61, 22.163], [6.882, 2.726, 23.624], [0.826, 5.644, 15.323], [6.619, 6.686, 20.042], [7.407, 7.807, 16.254], [5.135, 5.493, 21.866], [3.384, 7.98, 23.637], [3.402, 1.557, 15.368], [2.521, 6.492, 14.301], [1.362, 6.99, 17.783], [3.987, 6.849, 13.7], [3.437, 9.285, 19.146], [1.622, 1.529, 17.977], [4.479, 0.651, 15.13], [1.477, 9.93, 15.729], [1.873, 9.764, 14.434], [3.277, 5.312, 19.309], [7.883, 4.364, 12.156], [5.576, 6.913, 17.88], [7.143, 6.307, 14.101], [8.471, 6.221, 18.292], [5.098, 0.402, 13.951], [8.414, 0.007, 11.934], [6.892, 5.813, 18.524], [2.041, 9.093, 12.834], [10.677, 4.843, 13.688], [6.686, 5.164, 16.606], [6.472, 6.559, 15.704], [8.652, 9.675, 17.465], [8.01, 3.137, 12.788], [2.264, 4.082, 15.54]]}, "run_times": ["melt and quench of 2 cells with the learned potential PET-MAD, 64 runs (168 atoms): 3,073 to 8,856 s each on 4 vCPUs (AMD EPYC, Intel Xeon).", "r²SCAN relaxation, 128 runs (168 atoms): 133 to 904 s each on 16 vCPUs (AMD EPYC, Intel Xeon).", "HSE06 single point, 4 runs (168 atoms): 426 to 1,150 s each on 16 vCPUs (AMD EPYC, Intel Xeon)."]}